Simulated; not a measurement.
{"formula": "Gd2Ir2O7", "space_group": "Fd-3m", "property": "phonon-limited electrical resistivity", "method": {"name": "An attempt at harmonic phonons and their coupling to each spin's electrons by linear response in PBEsol, without spin–orbit coupling, and then at the Boltzmann equation with the spins held as they came out, whose result our own script scales to the converged plasma energies", "program": "dft"}, "notes": ["Magnons and disorder of the spins are left out. They add to the resistivity and mix the two spins' currents, the more so the nearer the ordering temperature is, which isn't calculated here. PBEsol treats the f electrons of Gd as ordinary band electrons, which is wrong where they are nearly localised. Spin–orbit coupling, which mixes the spins, is left out too, and may matter with Ir.", "These numbers are for spins that are held in order, which can itself make directions differ. If the real crystal orders only below 300 K, or not at all, then at 300 K its current isn't polarised, and any disordered moments may scatter more than the phonons do.", "It's in PBEsol since we don't run r²SCAN's linear response on magnets.", "The remaining notes are on the crystal's structure and ground state.", "Without a U, r²SCAN can turn an insulating oxide or halide with moments into a metal.", "The magnetic orders were compared without spin–orbit coupling, which is strong on Ir, and can change which is lowest.", "r²SCAN can give a metal moments that are too large, or that the real one lacks, and can choose the wrong order."], "caution": "Some of these results are doubtful; see the notes after them.", "values": {"resistivity_300K_microohm_cm": null}, "structure": {"origin_choice": 2, "cell": {"a": 10.249}, "sites": [["Gd", "16c", 0, 0, 0], ["Ir", "16d", 0.5, 0.5, 0.5], ["O", "8a", 0.125, 0.125, 0.125], ["O", "48f", 0.4151, 0.125, 0.125]], "relaxed_in": "r²SCAN", "starting_structure": "a guess, made by putting other elements into another crystal's structure, and relaxing or resizing it with learned potentials"}, "ground_state": {"method": "r²SCAN", "program": "dft", "energy_above_hull_meV_per_atom": 0, "magnetic_order": "ferromagnetic", "kind_of_order_is_decided_in_this_method": false}, "notes_on_the_results": {"notes": ["No value is given. It is a semimetal or a poor metal, with a plasma energy of 0.92 eV and 0.52 states per eV per atom in PBEsol for both spins together, whose few or slow carriers depend too much on the functional and the mesh.", "Its Fermi surface has features that are too fine for the mesh. The run's numbers follow all the same. They may be far off.", "The DFT code relaxed the crystal again in PBEsol, starting from the ground state's magnetic order, where its volume is 1.8% smaller. The moments within its atoms' spheres are 10% below the ground state's, and its net moment is 14.26 μB per formula unit, against the ground state's 16.00. Linear response gave its harmonic phonons and their coupling to each spin's electrons, on a mesh that stands for a supercell 14 Å wide.", "With the spins held as they came out, the Boltzmann equation gives a perfect crystal 310 μΩ cm from phonons at 300 K. The mean free path, weighted by the current, is 1.86 nm. That is so short that a real crystal's resistivity would begin to saturate.", "Carriers, in PBEsol: those of the majority spin have a plasma energy of 0.69 eV and 0.25 states per eV per atom, with λ = 0.29 and λ_tr = 0.29. Those of the minority have a plasma energy of 0.60 eV and 0.27 states per eV per atom, with λ = 0.35 and λ_tr = 0.35. λ_tr counts each collision by how much it turns the current.", "By Ziman's formula, each spin's conductivity goes as its plasma energy squared over λ_tr. If only phonons scatter, and no collision flips a spin, the current's spin polarisation is then +22%.", "By Drude's formula, the resistivity is scaled from the plasma energies on the Fermi surface's mesh to the converged ones. On half as many points along each axis of that mesh, it differs by 14%. For a spin that carries much of the current, the density of states on the mesh for the Fermi surface is 16% below the converged one, so λ is probably about as much too low. The phonons' own mesh wasn't refined.", "The remaining notes are on the crystal's structure and ground state.", "The magnetic order is undecided, since the lowest states are too close to rank with confidence.", "The Ir ions lie on a symmetry axis and, by a rough count from the net moment, may have their d level partly filled, and no run started from a Jahn–Teller distortion that alternates from ion to ion. So r²SCAN could have missed a gap that needs such a distortion, or an order of the orbitals or charges.", "Spin–orbit coupling takes the ground state's density of states at the Fermi level from 0.26 to 0.37 per eV per atom."], "on_the_method": {"known_error": "It leaves out magnons and disorder of the spins, and in our tests it gave 0.24 to 0.79 times the measured resistivities of seven magnets that are ordered at 300 K, and Fe's current a polarisation of 21%, against 77% measured in a film (arXiv:2412.20531), but no crystal in those tests has f electrons among its bands. Those runs had passed the checks that this one failed."}}, "run_times": {"this_property": ["PBEsol single point, 2 runs (22 atoms, spin-polarised): 13 s (4×4×4 k-mesh) and 26 s (7×7×7 k-mesh) on 4 vCPUs (AMD EPYC).", "PBEsol relaxation (22 atoms, 5×5×5 k-mesh, spin-polarised, 5 steps): 10 s on 16 vCPUs (AMD EPYC).", "PBEsol DFPT electron–phonon coupling with its ground state and Boltzmann resistivity (22 atoms, 4×4×4 k-mesh, 2×2×2 q-mesh, 12×12×12 fine k- and q-mesh, spin-polarised): 40 min on 60 vCPUs (Intel Xeon).", "Together these used 40 vCPU-hours."]}}